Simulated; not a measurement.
{"material": "amorphous SiO₂/largely crystalline HfO₂ with an oxide layer of 50% Dy and 50% Sn", "family": "dipole layers between amorphous silica and largely crystalline hafnia", "design": {"dopant": "Sn", "codopant": "Dy", "share": 50}, "added_cations_1e14_per_cm2": {"Dy": 3.63, "Sn": 3.63}, "method": "Learned potentials made this structure. NEP89 quenched the two films, and PET-MAD relaxed them, and then, with every mass set to 25 u, melted the middle of the stack at 5000 K, held it at 3200 K for 4.5 ps, cooled it to 1400 K in 9 ps and then to 100 K, and relaxed it. r²SCAN in our DFT code at 500 eV (PAW, Γ point, dipole correction) then relaxed it for up to 12 steps, towards 0.12 eV/Å. Atoms tagged 0 stayed where the potentials put them, and those tagged 2 moved as one body. The undoped stacks' and crystalline oxides' values were calculated beforehand in our DFT code, with the same PAW files. A threshold shift is the vacuum step of a blank, which is the same stack with a layer of HfO₂, less this stack's. The learned potential is poor for open 4f shells, so it melted Y in place of Dy, and only the DFT relaxation tells the two apart. There Dy is trivalent, with its 4f electrons held in the core, so their levels are left out of the gap.", "check_against_measurements": "This method missed its check: for six elements, differences between mean shifts were 0.32 V off, where 0.25 was allowed and predicting no change gives 0.44. That supports a large change's direction, and not its size. The other quantities are unchecked. Measured with Dy alone, in other stacks: about −0.25 V from a 1 nm cap, of which an unknown share reached the interface (Van Elshocht et al., Journal of Vacuum Science and Technology B 27, 209, 2009). No measured shift was compared for Sn.", "limits": "There is no silicon channel, gate metal or fixed charge, and the layer was put at the interface by hand. The potentials have no explicit long-range electrostatics. PET-MAD's energies favour large dipoles more than r²SCAN's do, so it probably exaggerates differences between layers. The slab's free faces can set its gap. The melt's height is fixed by an assumed volume for each oxide, which the added thickness mostly repeats.", "note": "This is one small glass. Its step scatters from glass to glass by 0.6 to 1.2 V, depending on the layer, so only the mean of many is a prediction. A state's shares are as our DFT code divides it among the atoms, and another division would give other shares.", "caution": "Some of these results are doubtful; see the notes after them.", "zero_of_the_shifts": "The blank only adds HfO₂ to HfO₂, which should shift nothing, yet its vacuum step lies 0.26 ± 0.05 V from that of the stack with no layer, for an unknown cause. So the zero of these shifts is unsure by about that much, and those from the blank were mostly more negative than the measured ones. This layer's mean shift is negative from the blank and positive from the stack with no layer, so the calculation doesn't show which way it moves a threshold.", "threshold_shift_of_all_cells_V": {"mean": -0.231, "standard_error": 0.069, "cells": 121, "mean_from_the_stack_with_no_layer": 0.03}, "r2SCAN": {"vacuum_step_hafnia_less_silica_eV": -1.407, "slab_gap_eV": 3.161, "highest_filled_state_shares": {"O": 0.95, "Si": 0.0, "Hf": 0.04, "Dy": 0.0, "Sn": 0.0}, "lowest_empty_state_shares": {"O": 0.58, "Si": 0.05, "Hf": 0.02, "Dy": 0.02, "Sn": 0.34}, "threshold_shift_V": 0.457, "largest_force_left_eV_per_angstrom": 0.264, "dopants": {"Dy": {"effective_coordination_number": 5.68, "oxygen_bond_angstrom": 2.27, "share_of_its_oxygens_on_Si": 0.37, "share_of_its_oxygens_on_Hf": 0.63}, "Sn": {"effective_coordination_number": 4.34, "oxygen_bond_angstrom": 1.992, "share_of_its_oxygens_on_Si": 0.53, "share_of_its_oxygens_on_Hf": 0.29}}, "Si_O_Si_bridges": 41, "oxygens_on_one_Si": 14, "O_O_bonds": 0}, "structure_from_the_learned_potentials": {"cell_angstrom": [10.5, 10.5, 29.0], "elements": "O O O O Si O O Si O O O Si O O Si O O Si O O O O O O O O O O Si O Si O Si O O Si O Si O O O O Si O Si O O Si O O Si Si Si O O Si O O O O O Si Si O Si Si O Si Si Si O O O O O O O O O O Hf Hf Hf Hf Hf O Hf O O Hf Hf O O O O O O O O Hf O O O Hf Hf O Hf O O Hf Hf O Hf O O Hf O O O O O O Hf O O Hf Hf Hf O O Hf Hf Hf O Hf O O O O O O O O O O O Dy O O Sn O O O Sn Dy O O Sn Dy O Sn O Dy O O O", "tags": "0100001010110000100011001011011001110111011010101010100011111110001101102121212122212111221212222211221212211112222121111221121121112222111112211111111111111111111111", "positions_angstrom": [[1.927, 1.31, 7.635], [6.222, 6.898, 11.825], [3.949, 4.829, 5.864], [0.362, 1.265, 5.514], [1.901, 1.433, 6.002], [4.692, 8.739, 5.38], [8.408, 5.538, 12.068], [2.369, 4.428, 5.994], [9.834, 3.202, 11.571], [0.579, 6.617, 7.438], [2.101, 5.242, 16.16], [2.248, 9.229, 12.956], [9.398, 4.539, 7.215], [5.057, 4.369, 8.064], [8.849, 8.543, 6.059], [2.846, 0.21, 5.488], [0.931, 9.099, 11.944], [0.757, 1.27, 8.751], [10.086, 7.746, 5.338], [2.122, 8.178, 5.859], [6.452, 9.539, 12.72], [0.18, 5.325, 14.042], [7.41, 8.107, 5.426], [7.438, 3.297, 8.44], [5.266, 2.634, 9.907], [5.612, 6.641, 6.673], [4.78, 8.114, 9.722], [2.208, 8.073, 9.936], [5.364, 5.053, 6.634], [1.633, 4.354, 11.621], [3.729, 1.346, 12.908], [6.166, 9.104, 7.498], [8.04, 3.655, 6.963], [3.601, 2.957, 13.046], [0.093, 4.933, 9.549], [8.63, 8.152, 9.281], [9.86, 1.13, 7.947], [5.83, 10.087, 14.145], [4.23, 0.915, 11.444], [0.965, 2.507, 9.732], [2.357, 2.89, 5.44], [7.803, 9.27, 10.181], [7.298, 6.006, 10.996], [6.804, 4.389, 6.152], [0.525, 3.771, 10.624], [1.598, 4.3, 7.449], [3.495, 8.507, 12.149], [5.981, 8.136, 6.19], [6.931, 0.993, 11.16], [1.528, 5.65, 5.239], [5.472, 1.152, 10.456], [9.491, 1.085, 6.36], [6.084, 3.795, 9.183], [8.904, 10.156, 5.908], [3.611, 9.394, 7.686], [0.962, 7.053, 5.92], [4.179, 5.93, 13.812], [10.112, 8.143, 9.908], [7.911, 6.752, 9.682], [0.94, 10.42, 9.632], [6.462, 4.77, 10.395], [7.623, 10.077, 11.627], [3.573, 7.663, 10.724], [8.875, 8.168, 7.634], [4.966, 9.235, 8.577], [0.256, 5.11, 7.953], [3.671, 6.074, 10.948], [0.709, 4.685, 15.479], [3.306, 9.262, 6.086], [0.918, 8.967, 10.305], [5.293, 0.146, 9.245], [8.444, 2.309, 6.14], [2.525, 6.66, 23.699], [0.931, 8.399, 18.022], [2.521, 1.411, 23.702], [2.423, 0.339, 19.999], [6.023, 9.1, 23.758], [6.045, 6.315, 15.652], [4.27, 1.45, 21.748], [5.964, 8.04, 19.756], [9.524, 5.289, 22.228], [4.273, 2.703, 23.332], [0.774, 7.952, 23.329], [9.618, 4.444, 18.4], [7.772, 7.953, 23.329], [7.931, 0.323, 17.918], [0.829, 7.151, 19.665], [9.494, 0.35, 20.147], [7.772, 1.453, 21.747], [0.773, 2.702, 23.33], [0.708, 1.671, 19.672], [2.524, 9.101, 23.761], [0.927, 3.11, 15.086], [0.775, 4.174, 21.941], [0.769, 1.452, 21.746], [2.523, 3.852, 23.759], [9.522, 6.657, 23.7], [7.77, 6.702, 21.745], [0.884, 3.023, 17.849], [2.531, 9.715, 18.187], [6.021, 6.659, 23.699], [9.523, 3.848, 23.753], [4.285, 0.39, 18.21], [2.525, 0.039, 22.233], [9.542, 9.342, 17.91], [6.023, 1.41, 23.702], [6.023, 5.289, 22.228], [7.457, 2.947, 17.448], [9.402, 5.57, 20.106], [7.723, 6.941, 19.626], [4.268, 1.738, 19.623], [7.773, 9.426, 21.942], [6.023, 0.039, 22.232], [9.524, 9.097, 23.753], [6.024, 3.851, 23.756], [7.798, 1.498, 19.598], [4.271, 6.7, 21.742], [9.49, 8.095, 19.616], [9.831, 4.954, 16.384], [2.471, 2.863, 19.811], [6.004, 5.502, 20.015], [4.273, 4.174, 21.942], [4.273, 7.951, 23.33], [7.716, 8.099, 17.854], [0.52, 0.421, 18.101], [7.773, 2.703, 23.33], [7.949, 1.755, 15.852], [6.0, 4.228, 18.374], [4.273, 9.424, 21.943], [2.708, 5.536, 20.068], [2.56, 4.355, 18.393], [4.24, 6.994, 19.591], [9.525, 0.039, 22.23], [0.777, 9.425, 21.943], [2.523, 5.288, 22.229], [7.772, 4.175, 21.94], [6.114, 0.311, 20.068], [6.125, 2.82, 19.763], [4.268, 3.17, 18.043], [7.788, 5.47, 18.111], [0.811, 5.548, 18.469], [9.523, 1.407, 23.702], [0.772, 6.7, 21.745], [8.067, 7.407, 14.11], [9.555, 8.536, 16.092], [2.387, 0.219, 16.382], [8.22, 6.725, 16.178], [8.935, 10.088, 12.517], [4.288, 5.663, 17.95], [1.002, 1.556, 16.328], [4.846, 0.853, 13.976], [4.024, 8.284, 17.688], [9.428, 2.83, 19.57], [6.09, 7.094, 13.754], [9.873, 8.732, 13.906], [6.883, 0.168, 15.251], [5.14, 8.679, 14.682], [3.336, 4.818, 12.413], [5.996, 9.549, 18.158], [9.7, 0.947, 15.791], [9.285, 4.166, 13.157], [2.607, 8.142, 19.873], [3.835, 6.789, 15.962], [2.453, 0.356, 13.167], [8.19, 3.135, 14.419], [1.675, 8.498, 14.255]]}, "structure_after_r2SCAN": {"cell_angstrom": [10.5, 10.5, 29.0], "elements": "O O O O Si O O Si O O O Si O O Si O O Si O O O O O O O O O O Si O Si O Si O O Si O Si O O O O Si O Si O O Si O O Si Si Si O O Si O O O O O Si Si O Si Si O Si Si Si O O O O O O O O O O Hf Hf Hf Hf Hf O Hf O O Hf Hf O O O O O O O O Hf O O O Hf Hf O Hf O O Hf Hf O Hf O O Hf O O O O O O Hf O O Hf Hf Hf O O Hf Hf Hf O Hf O O O O O O O O O O O Dy O O Sn O O O Sn Dy O O Sn Dy O Sn O Dy O O O", "tags": "0100001010110000100011001011011001110111011010101010100011111110001101102121212122212111221212222211221212211112222121111221121121112222111112211111111111111111111111", "positions_angstrom": [[1.927, 1.31, 7.635], [6.158, 7.1, 11.613], [3.949, 4.829, 5.864], [0.362, 1.265, 5.514], [1.901, 1.433, 6.002], [4.692, 8.739, 5.38], [8.034, 5.526, 12.218], [2.369, 4.428, 5.994], [9.733, 3.335, 11.512], [0.579, 6.617, 7.438], [2.055, 5.502, 15.801], [2.471, 9.147, 12.899], [9.398, 4.539, 7.215], [5.057, 4.369, 8.064], [8.849, 8.543, 6.059], [2.846, 0.21, 5.488], [1.088, 9.004, 11.957], [0.757, 1.27, 8.751], [10.086, 7.746, 5.338], [2.122, 8.178, 5.859], [6.564, 9.756, 12.598], [0.073, 5.754, 13.742], [7.41, 8.107, 5.426], [7.438, 3.297, 8.44], [5.233, 2.651, 9.867], [5.612, 6.641, 6.673], [4.806, 8.001, 9.581], [2.234, 8.055, 9.86], [5.364, 5.053, 6.634], [1.597, 4.314, 11.658], [3.785, 1.346, 12.898], [6.166, 9.104, 7.498], [8.04, 3.655, 6.963], [3.565, 2.939, 13.028], [0.122, 4.966, 9.546], [8.665, 8.155, 9.27], [9.86, 1.13, 7.947], [5.904, 10.146, 14.03], [4.34, 0.929, 11.458], [0.922, 2.503, 9.744], [2.357, 2.89, 5.44], [7.808, 9.293, 10.088], [7.208, 6.061, 10.938], [6.804, 4.389, 6.152], [0.502, 3.789, 10.613], [1.598, 4.3, 7.449], [3.646, 8.472, 11.983], [5.981, 8.136, 6.19], [7.045, 1.111, 10.971], [1.528, 5.65, 5.239], [5.519, 1.188, 10.416], [9.491, 1.085, 6.36], [6.078, 3.801, 9.164], [8.904, 10.156, 5.908], [3.611, 9.394, 7.686], [0.962, 7.053, 5.92], [4.242, 5.937, 13.623], [10.131, 8.178, 9.948], [8.006, 6.731, 9.693], [0.978, 10.428, 9.65], [6.382, 4.828, 10.342], [7.707, 10.201, 11.475], [3.614, 7.584, 10.594], [8.875, 8.168, 7.634], [4.966, 9.235, 8.577], [0.256, 5.11, 7.953], [3.632, 5.99, 10.794], [0.631, 5.068, 15.145], [3.306, 9.262, 6.086], [0.978, 8.96, 10.293], [5.277, 0.119, 9.274], [8.444, 2.309, 6.14], [2.52, 7.068, 23.291], [0.986, 8.746, 17.632], [2.516, 1.819, 23.294], [2.444, 0.73, 19.589], [6.017, 9.508, 23.349], [6.115, 6.445, 15.434], [4.264, 1.858, 21.339], [5.968, 8.44, 19.334], [9.518, 5.697, 21.819], [4.268, 3.112, 22.923], [0.769, 8.36, 22.921], [9.564, 4.769, 18.067], [7.766, 8.361, 22.921], [7.985, 0.685, 17.574], [0.888, 7.498, 19.268], [9.493, 0.718, 19.735], [7.767, 1.861, 21.338], [0.768, 3.11, 22.922], [0.721, 2.032, 19.274], [2.518, 9.509, 23.353], [0.676, 3.48, 14.654], [0.769, 4.582, 21.533], [0.764, 1.86, 21.337], [2.518, 4.26, 23.351], [9.516, 7.065, 23.291], [7.765, 7.111, 21.336], [0.845, 3.359, 17.423], [2.562, 10.108, 17.782], [6.016, 7.068, 23.291], [9.518, 4.256, 23.344], [4.299, 0.784, 17.786], [2.52, 0.447, 21.824], [9.604, 9.672, 17.56], [6.017, 1.819, 23.294], [6.017, 5.697, 21.82], [7.607, 3.246, 17.279], [9.371, 5.941, 19.724], [7.731, 7.336, 19.248], [4.279, 2.128, 19.208], [7.767, 9.834, 21.533], [6.018, 0.448, 21.823], [9.518, 9.505, 23.344], [6.018, 4.259, 23.348], [7.8, 1.931, 19.21], [4.265, 7.109, 21.334], [9.537, 8.443, 19.232], [9.774, 5.311, 16.057], [2.46, 3.255, 19.394], [5.965, 5.908, 19.61], [4.267, 4.582, 21.534], [4.267, 8.359, 22.921], [7.759, 8.486, 17.495], [0.55, 0.764, 17.713], [7.768, 3.112, 22.922], [7.908, 1.871, 15.705], [5.98, 4.639, 17.994], [4.268, 9.832, 21.534], [2.662, 5.966, 19.66], [2.541, 4.737, 17.986], [4.242, 7.4, 19.178], [9.519, 0.447, 21.821], [0.771, 9.833, 21.535], [2.518, 5.697, 21.821], [7.767, 4.584, 21.532], [6.122, 0.724, 19.632], [6.098, 3.247, 19.399], [4.276, 3.546, 17.644], [7.767, 5.832, 17.774], [0.77, 5.878, 18.092], [9.518, 1.815, 23.294], [0.767, 7.108, 21.337], [8.056, 7.686, 13.824], [9.641, 8.803, 15.756], [2.384, 0.64, 15.961], [8.239, 7.042, 15.894], [9.076, 10.2, 12.278], [4.215, 6.04, 17.566], [0.948, 1.92, 15.929], [4.921, 0.927, 13.967], [4.039, 8.67, 17.29], [9.488, 3.21, 19.302], [6.133, 7.1, 13.548], [9.908, 8.769, 13.618], [6.869, 0.15, 15.253], [5.16, 8.732, 14.414], [3.366, 4.77, 12.302], [6.013, 9.921, 17.715], [9.682, 1.187, 15.461], [9.278, 4.295, 13.122], [2.632, 8.559, 19.488], [3.699, 7.167, 15.542], [2.564, 0.273, 13.096], [8.114, 3.255, 14.291], [2.153, 8.336, 14.24]]}, "notes_on_the_results": {"known_limit": "Where our DFT code holds a lanthanide's 4f shell in the core, it uses pslibrary's PAW files with an added f projector. That projector was set by agreement with VASP, so a repeat in VASP isn't wholly independent. "}, "run_times": ["melt and quench of 2 cells with the learned potential PET-MAD, 64 runs (166 atoms): 2,540 to 7,335 s each on 4 vCPUs (AMD EPYC, Intel Xeon).", "r²SCAN relaxation in our DFT code, 127 runs (166 atoms): 110 to 2,167 s each on 16 vCPUs (AMD EPYC, Intel Xeon).", "HSE06 single point in our DFT code, 3 runs (166 atoms): 571 to 743 s each on 16 vCPUs (AMD EPYC)."]}